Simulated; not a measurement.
{"subject": "Segregation of F as an interstitial to the coincidence interface of RuAl(110) with N-terminated TiN(111)", "series": ["Guests as interstitials at the coincidence interface of RuAl(110) with N-terminated TiN(111), in which the guest changes", "F as an interstitial at the interfaces of RuAl (CsCl type), in which the other material or the faces that meet changes"], "method": "Plane-wave PAW r²SCAN, at a cutoff of 570 eV, with no spin–orbit coupling, zero-point energy or entropy. The periodic cell has 303 sites and one guest for every 1.64 nm² of the interface, 8.9 Å from its images. Its size is fixed, and its second interface, whose atoms are held, is 12.1 Å away across the RuAl. The learned potential PET-MAD proposed forms at the interface from 66 starts. r²SCAN relaxed 9 of those forms, mostly the likeliest to be lowest. The perfect crystal, in a cell of 128 sites, was searched likewise. Throughout, the perfect crystal included, the guest is an added atom. It may prefer another sort of site, which isn't compared here. A guest beside a vacancy wasn't tried, and a large one may lie lower there. Nor was it tried on the sites of the TiN or inside that, where it may lie lower. Relaxations ran to 0.015 eV/Å, looser than the program's default, on 3 k-points with a Gaussian smearing of 0.25 eV. Each energy is a single point on 18 k-points, at a smearing of 0.15 eV, with a search for lower electronic states, extrapolated to no smearing. In those the program solves a few k-points and interpolates to the rest, which isn't its default, and the search's trials take a coarser mesh. The other cells' meshes are about as dense. The other methods are such single points on r²SCAN's lowest structures, scaled to their own volume of RuAl: PBEsol (510 eV, lengths × 0.9975) and RPBE (510 eV, lengths × 1.0131). Neighbours are an element's atoms up to 1.25 times as far as its nearest. A segregation energy is a form's energy less that of the guest's lowest form in the perfect crystal, so a negative one means that the interface binds it. Whether the guest would dissolve or precipitate isn't tested.", "known_errors": "In our tests on 6 cases at interfaces, twice the area moved the lowest segregation energy by 0.04 eV on average (8% of the mean size, and at most 0.11 eV), and the change in the work of separation by 0.07 eV on average (8% of the mean size, and at most 0.18 eV). Harder searches on other potentials found a form over 0.05 eV lower, in the bulk or at the interface, in none of 20 random cases, and on the faces in 4 of 20. None of those tests had a compound wire or SiO2. An added guest in a conducting compound has many forms. ", "lab_check": "Too few measurements could be compared to pass or fail our segregation energies at interfaces. Against the only one, a loosely measured enthalpy at Al's interface with Al₂O₃, r²SCAN bound the guest too weakly, by 57% of the measured size.", "clean_interface": {"method": "r²SCAN", "surface_cells_of_wire_and_partner": [13, 21], "angle_between_their_shortest_lattice_vectors_deg": 11.3, "wire_strain_percent": 0, "partner_principal_strains_percent": [1.7, -1.2], "wire_thickness_A": 12.1, "partner_thickness_A": 8.9, "wire_atoms_in_a_full_layer": 26, "wire_atoms_added_at_the_interface": 0, "wires_outer_layers": [{"atoms": 26, "spacing_from_the_partners_first_layer_A": 1.68}], "pairs_across_the_interface": {"Al-N": {"shortest_A": 1.88, "within_2.3_A": {"pairs_per_nm2": 9.2, "mean_A": 2.01}}, "Al-Ti": {"shortest_A": 2.77, "within_3.37_A": {"pairs_per_nm2": 12.8, "mean_A": 3.13}}, "Ru-N": {"shortest_A": 1.94, "within_2.6_A": {"pairs_per_nm2": 14.1, "mean_A": 2.15}}, "Ru-Ti": {"shortest_A": 2.65, "within_3.67_A": {"pairs_per_nm2": 20.2, "mean_A": 3.22}}}, "work_of_separation_J_m2": 2.64, "work_of_parting_one_layer_within_the_wire_J_m2": 4.56, "found_by": "learned potentials' searches over translations and the number of the wire's formula units, with the lowest forms relaxed in r²SCAN. The orientation and termination were chosen, and the interface was kept sharp."}, "doubts": ["Some of these results are doubtful; see the notes after them."], "in_the_perfect_crystal": [{"form": "interstitial", "r²SCAN": {"nearest_site_of_the_clean_cell_A": 1.64, "guest_to_neighbours_A": {"Al": [1.89, 1.89], "Ru": [2.11, 2.12]}, "guest_Voronoi_volume_A3": 10.1, "largest_move_of_the_host_A": 0.47, "guest_Bader_charge_e": -0.96}}], "at_the_interface": [{"form": "on a site of N, whose atom it has pushed into a hole, 0.8 Å from the plane, towards the TiN", "such_places_per_nm2": 0.61, "note": "The guest or the wire has displaced an atom of the other material, so the interface is no longer sharp.", "r²SCAN": {"site_without_the_guest": {"neighbours": "1 Al at a mean 1.90 Å, 3 Ti at a mean 2.07 Å and 2 Ru at a mean 2.59 Å", "Voronoi_volume_A3": 10.5}, "guest_off_that_site_A": 0.31, "guest_to_neighbours_A": {"Al": [2.0], "Ti": [2.12, 2.13, 2.22], "N": [2.57, 2.68, 2.79, 2.81, 2.83, 2.83, 3.03, 3.08, 3.14, 3.14]}, "guest_Voronoi_volume_A3": 11.5, "largest_move_of_the_host_but_for_the_pushed_atom_A": 0.34, "guest_Bader_charge_e": -0.9, "segregation_energy_eV": -3.09}}, {"form": "interstitial, 1.1 Å from the plane", "such_places_per_nm2": 0.61, "r²SCAN": {"nearest_site_of_the_clean_cell_A": 1.46, "guest_to_neighbours_A": {"Al": [1.88, 2.0], "Ru": [2.04, 2.22], "N": [2.54, 2.54, 2.66]}, "guest_Voronoi_volume_A3": 10.3, "largest_move_of_the_host_A": 0.69, "guest_Bader_charge_e": -0.93, "segregation_energy_eV": -1.7}}, {"form": "interstitial, 1.3 Å from the plane", "such_places_per_nm2": 0.61, "r²SCAN": {"nearest_site_of_the_clean_cell_A": 1.26, "guest_to_neighbours_A": {"Al": [1.84, 2.02], "Ru": [2.04, 2.45, 2.53]}, "guest_Voronoi_volume_A3": 10.5, "largest_move_of_the_host_A": 0.78, "guest_Bader_charge_e": -0.94, "segregation_energy_eV": -1.58}}, {"form": "interstitial, 1.0 Å from the plane", "such_places_per_nm2": 0.61, "r²SCAN": {"nearest_site_of_the_clean_cell_A": 1.35, "guest_to_neighbours_A": {"Al": [1.9, 2.11], "Ru": [2.1, 2.12], "N": [2.43, 2.62, 2.79]}, "guest_Voronoi_volume_A3": 10.2, "largest_move_of_the_host_A": 0.78, "guest_Bader_charge_e": -0.91, "segregation_energy_eV": -1.47}}, {"form": "interstitial, 0.8 Å from the plane", "such_places_per_nm2": 0.61, "r²SCAN": {"nearest_site_of_the_clean_cell_A": 1.57, "guest_to_neighbours_A": {"Al": [1.8], "Ru": [2.07, 2.08], "N": [2.38, 2.43, 2.75]}, "guest_Voronoi_volume_A3": 9.9, "largest_move_of_the_host_A": 0.44, "guest_Bader_charge_e": -0.9, "segregation_energy_eV": -1.44}}, {"form": "interstitial, 1.0 Å from the plane", "such_places_per_nm2": 0.61, "r²SCAN": {"nearest_site_of_the_clean_cell_A": 1.37, "guest_to_neighbours_A": {"Al": [1.93, 2.05], "Ru": [2.08, 2.11], "N": [2.48, 2.6, 2.77]}, "guest_Voronoi_volume_A3": 10.0, "largest_move_of_the_host_A": 0.76, "guest_Bader_charge_e": -0.93, "segregation_energy_eV": -1.42}}, {"form": "interstitial, 1.0 Å from the plane", "such_places_per_nm2": 0.61, "r²SCAN": {"nearest_site_of_the_clean_cell_A": 1.2, "guest_to_neighbours_A": {"Al": [1.83, 2.14], "Ru": [2.08, 2.24], "N": [2.46, 2.58]}, "guest_Voronoi_volume_A3": 10.6, "largest_move_of_the_host_A": 0.98, "guest_Bader_charge_e": -0.91, "segregation_energy_eV": -1.41}}], "lowest_form": {"segregation_energy_eV": {"r²SCAN": -1.7, "PBEsol": -1.87, "RPBE": -1.62}, "agreement": "The methods agree on the sign. In r²SCAN, PBEsol and RPBE the interface binds the guest. They span 0.25 eV, or 13% of the largest."}, "cohesion": {"method": "The cell is parted between its two materials by 13 Å of vacuum, with a dipole correction, and relaxed. The change in the work of separation is the guest's energy on the faces less that in its lowest form at the interface (Rice and Wang's measure), so a positive one strengthens it and a negative one embrittles it. This is ideal brittle parting, with no plasticity, and it matters only as far as the guest gathers there. r²SCAN relaxed 5 forms on the faces, all but one from the potential. The two materials stay joined at the cell's second interface.", "lab_check": "This sort missed its lab check, of the sign of a guest's effect on adhesion. With the guest in the lowest form that counted on either face, r²SCAN (in some cases r²SCAN+rVV10) had the right sign in 12 of 13 cases where it lowers a measured adhesion, and in 6 of 11 where it raises one (3 of 11 before we found values on oxides' faces unsound, and stopped counting them). With the guest kept on the wire's face those were 9 of 13 and 9 of 11. Most of the measurements are loose, and a bare face can be far more reactive than a real one.", "doubts": ["Some of these results are doubtful; see the notes after them."], "with_the_guest_on_the_face_of_the_wire": {"form": "added, 1.5 Å beyond the outermost plane of the face of RuAl", "r²SCAN": {"guest_to_neighbours_A": {"Al": [1.77], "Ru": [2.43, 2.45]}, "largest_move_of_the_host_A": 0.22, "guest_Bader_charge_e": -0.86, "change_in_work_function_eV": 0.08, "segregation_energy_eV": -4.5}, "change_in_work_of_separation_eV_per_guest": {"r²SCAN": -2.8, "PBEsol": -2.66, "RPBE": -2.86}, "at_this_coverage": {"r²SCAN": {"J_m2": -0.27, "percent_of_the_clean_work": -10.4}}, "agreement": "The methods agree on the sign. In r²SCAN, PBEsol and RPBE it lowers the work of this parting, which isn't the easiest. They span 0.20 eV, or 7% of the largest."}, "with_the_guest_on_the_face_of_the_other_material": {"form": "added, on an atom of Ti that has come out through the N layer of the face of TiN", "r²SCAN": {"guest_to_neighbours_A": {"Ti": [1.76]}, "largest_move_of_the_host_A": 1.59, "guest_Bader_charge_e": -0.63, "change_in_work_function_eV": 0.05, "segregation_energy_eV": -4.81}, "change_in_work_of_separation_eV_per_guest": {"r²SCAN": -3.11, "PBEsol": -2.61, "RPBE": -3.36}, "at_this_coverage": {"r²SCAN": {"J_m2": -0.3, "percent_of_the_clean_work": -11.5}}, "agreement": "The methods agree on the sign. In r²SCAN, PBEsol and RPBE it lowers the work of separation of the interface. They span 0.75 eV, or 22% of the largest."}, "notes_on_the_results": {"doubts": ["In r²SCAN, on the faces, the cell without the guest is magnetic, which may be an artefact."]}}, "structure": {"about": "The lowest form at the interface, relaxed in r²SCAN, in Å, from the guest outwards. The interface is normal to z.", "cell": [[-2.983, 8.436, 0.0], [-17.896, -4.218, 0.0], [0.043, -0.632, 20.997]], "atoms": "F 0.00 0.00 0.00; Al -1.57 -0.99 0.35; Al 1.65 -1.02 0.49; Ru 0.24 1.77 1.00; Ru 0.02 -1.05 -1.95; N 1.64 0.42 1.89; N -0.46 -1.63 1.89; N -1.53 1.14 1.85; Al -1.54 1.22 -1.90; Al 1.61 1.27 -1.85; Ru 0.04 -3.03 0.32; Ti -0.12 0.00 3.06; Ru -3.09 1.04 0.39; Ru 2.98 1.33 0.47; Ru 2.93 -0.86 -1.70; Ru -2.92 -0.89 -1.79; Al -1.64 3.29 0.21; Ru 0.03 3.26 -1.71; Al -1.51 -3.05 -1.78; Al 1.55 -3.07 -1.77; Al 1.69 3.50 0.10; N 2.55 -2.15 2.02; N 0.60 3.51 1.89; N -3.43 -1.12 1.82; Ru 0.04 1.22 -3.89; Ti 1.94 2.22 2.94; Ti 0.87 -2.78 2.97; Ru -2.97 -3.02 0.34; Ti -1.08 2.85 2.99; Ti -2.14 -2.23 2.98; Ti 2.87 -0.58 3.16; Al -1.49 -0.86 -3.97; Al 1.58 -0.86 -3.95; Ru 3.07 -3.08 0.30; Ti -3.07 0.64 3.06; N 0.23 1.69 4.25; Al 4.49 -0.93 0.20; Al -4.49 -0.98 0.16; N 1.22 -1.13 4.29; N -1.76 -0.54 4.26; Ru -3.00 3.29 -1.77; Ru 0.04 -2.97 -3.88; N 0.56 -4.49 1.92; Ru 3.09 3.36 -1.84; N 3.58 2.79 1.94; Al -4.48 1.20 -1.86; Al 4.50 1.23 -1.81; N 4.66 -0.04 1.88; N -2.39 -4.01 2.01; Ru -2.98 1.25 -3.96; N -4.42 1.84 1.82; Ru 3.05 1.25 -3.93; Al -1.46 3.33 -3.88; Al 1.51 3.34 -3.90; N -0.77 -3.33 4.28; N 3.24 1.11 4.28; N -2.75 2.27 4.28; Al -4.51 3.30 0.34; Al 4.51 3.38 0.25; Al -4.42 -3.00 -1.88; Al 4.49 -2.98 -1.85; Ru -2.94 -2.99 -3.93; Ti -0.42 -1.67 5.49; Ti 1.56 0.55 5.51; Ru 3.01 -2.99 -3.90; Ti -1.46 1.15 5.50; Ti 3.89 -3.36 3.02; Ti 4.92 1.61 2.98; Al -4.44 -0.88 -3.93; Al 4.50 -0.88 -3.89; Ru 0.06 -0.86 -6.02; Ru -5.96 1.17 0.44; Ru 5.95 1.25 0.36; Ti -5.11 -1.63 3.01; Ru -2.94 -5.13 -1.75; Ti -4.10 3.42 3.10; N 2.23 3.87 4.32; N 2.20 -3.93 4.28; Ru -5.94 -0.89 -1.82; N 4.23 -1.74 4.33; Ru 5.99 -0.87 -1.79; Al -1.44 1.25 -6.02; N -3.74 -2.75 4.29; Al 1.54 1.25 -6.02; N -4.73 0.06 4.27; Ti 0.57 3.33 5.46; Ti 2.54 -2.26 5.51; Ti -3.41 -1.06 5.49; N 5.56 -2.86 2.12; Ru -5.89 -3.05 0.24; Ti 3.92 4.47 3.04; N -0.10 -0.01 6.69; Ru 6.02 -2.92 0.23; N -5.42 -3.34 2.10; N -6.43 -0.46 1.92; Ti -4.09 -4.43 3.04; Ti 5.91 -1.19 3.07; Ru -2.97 -0.86 -6.03; Al -4.46 -5.13 0.16; Al -4.45 3.35 -3.91; Ru 3.04 -0.86 -6.03; Al -1.43 -2.96 -6.04; Ru 0.02 3.36 -6.01; Al 1.53 -2.96 -6.04; Ti -6.05 1.19 3.09; Al 4.57 3.37 -3.93; Ti 3.57 2.73 5.51; Ti 0.55 -4.52 5.47; Ru 6.05 3.35 -1.75; Ti -2.42 -3.90 5.51; Ti 4.57 -0.07 5.54; N 6.56 2.27 2.02; Ru -5.94 1.23 -3.94; Ru 6.00 1.24 -3.93; Ti -4.43 1.74 5.53; N 1.89 2.23 6.69; N 0.89 -2.81 6.68; N -1.11 2.80 6.68; N 2.88 -0.63 6.74; N -2.09 -2.21 6.71; Al 4.55 5.47 -1.90; N -3.07 0.61 6.71; Al -7.37 -0.92 0.24; Ru -2.94 3.37 -6.01; Ru 3.02 3.37 -6.00; N 5.22 3.27 4.37; Al 7.53 -0.82 0.22; N 6.22 0.49 4.32; Al -4.47 1.25 -6.06; Al 4.53 1.26 -6.06; N 5.57 4.91 2.10; Ru -5.92 -2.97 -3.97; N -5.75 2.86 4.31; Al -7.42 1.21 -1.85; Ru 6.00 -2.98 -3.94; Al 7.45 1.23 -1.84; Al -4.42 -5.09 -3.92; N 7.59 -0.75 2.11; N -7.40 2.29 1.81; Ru -5.92 -5.11 -1.84; Al -4.43 -2.97 -6.05; Ru 5.97 5.43 0.23; Al 4.49 -2.97 -6.04; Ti 0.22 1.66 7.96; Al -1.47 -0.83 -8.04; Al -7.40 -3.00 -1.94; Al 7.53 3.31 0.42; Ru 0.04 1.27 -8.16; Ti -1.70 -0.55 8.07; N -6.71 -2.16 4.34; Ti 1.25 -1.16 8.11; Al 1.59 -0.83 -8.11; Ti 5.54 -2.86 5.57; Ti -5.39 -3.28 5.54; Ru -2.93 -5.07 -6.03; Ti 7.86 1.01 2.94; Ti -6.37 -0.46 5.54; N 3.88 -3.42 6.69; Al -7.44 -0.88 -3.93; N 4.88 1.60 6.74; Al 7.49 -0.87 -3.92; Ti 6.91 3.84 3.15; Ru -5.94 -0.86 -6.05; Ru 6.00 -0.86 -6.03; N -4.08 3.39 6.73; N -5.06 -1.61 6.74; Ti -7.10 -3.82 2.98; Ti -0.74 -3.37 7.91; Ti 3.20 1.06 7.97; Ru 0.06 -2.92 -8.19; Ti -8.05 -1.00 3.15; N -5.72 -4.97 4.34; Ru -2.96 1.28 -8.13; N 7.21 -2.37 4.37; Ti -2.75 2.27 8.01; Ru 3.04 1.27 -8.17; Ti 6.56 2.13 5.56; N -7.71 0.68 4.33; Al 1.51 3.37 -8.06; Al -1.49 3.38 -8.11; Ru -8.88 1.19 0.30; N 3.90 4.43 6.76; Al -7.38 -5.16 0.19; N -8.40 -2.62 2.09; Ru 6.03 5.46 -3.94; N -4.07 -4.42 6.77; N 5.88 -1.24 6.80; N 1.52 0.60 8.94; Al 7.51 3.35 -3.91; Ti 2.20 -3.99 7.89; N -0.40 -1.74 8.95; N -6.05 1.21 6.74; Ru -8.92 -0.90 -1.77; Ti 2.20 3.82 8.02; Ru -2.94 -2.95 -8.16; Ru 6.04 3.37 -6.04; Ru 9.09 1.25 0.19; N -1.40 1.18 9.01; Ru 9.00 -0.86 -1.80; Ru 3.00 -2.95 -8.20; Ti -3.69 -2.74 8.04; Ti 4.18 -1.76 8.07; Ti -4.72 0.06 7.98; Al -4.47 -0.84 -8.11; Al 4.52 5.47 -6.03; Ti 5.55 4.96 5.61; Al 4.54 -0.85 -8.13; Ti 7.55 -0.70 5.56; N -7.40 -5.55 2.06; Al 7.54 5.45 -1.85; Ti -7.37 2.33 5.53; Ti 8.88 -1.82 3.10; N 0.55 3.38 8.96; N -9.38 0.07 2.00; N -3.39 -1.01 8.95; Al -7.41 1.25 -6.06; N 8.21 2.66 4.37; N 2.54 -2.43 9.03; Ti -9.03 1.80 3.04; Al 7.50 1.25 -6.06; Al -7.42 -5.08 -3.94; Ru -8.90 1.23 -3.94; Al -4.43 3.39 -8.10; Al 4.54 3.38 -8.06; Ru -5.92 -5.07 -6.03; Ru 8.97 1.24 -3.96; N 3.55 2.72 8.95; Al -7.43 -2.97 -6.06; N 7.22 5.49 4.38; N 0.58 -4.45 9.06; Ti 5.21 3.21 8.04; Ti 6.21 0.44 7.97; N 4.43 -0.08 9.12; Ru -0.05 -0.81 -10.14; N 9.20 -0.14 4.37; N -2.38 -3.92 9.13; Ru -5.95 1.29 -8.22; Ti -5.74 2.87 7.97; Ru 6.05 1.24 -8.20; Ru 3.02 5.48 -8.15; Al -1.49 1.35 -10.13; Al 1.53 1.28 -10.17; N -4.39 1.75 9.25; N 6.89 3.79 6.79; Ti -8.37 -2.69 5.57; N 7.87 0.98 6.78; N -7.04 -3.81 6.79; Al -4.40 -5.05 -8.10; Ru -5.93 -2.98 -8.17; N -8.04 -1.03 6.77; Ru -2.98 -0.77 -10.20; Al -1.50 -2.89 -10.18; Ti -6.67 -2.14 8.08; Ti -7.34 -5.51 5.56; Ru 0.09 3.44 -10.19; Ru 3.09 -0.83 -10.29; Ru -8.90 -0.86 -6.06; Ru 8.99 -0.86 -6.04; Al 1.50 -2.89 -10.36; Ti -9.35 0.15 5.58; Ti -5.72 -4.96 8.00; N 5.52 -2.94 9.12; Al -7.41 -0.84 -8.17; N -5.35 -3.19 9.16; Al 7.50 -0.85 -8.13; Ti -7.71 0.65 7.95; Al 7.53 5.47 -6.05; Ti 7.17 -2.37 8.14; N -6.41 -0.36 9.06; Al -4.43 1.30 -10.13; Ru 3.09 3.39 -10.15; Al 4.56 1.31 -10.14; Ru -3.00 3.44 -10.27; N 6.53 2.04 9.03; N 8.86 -1.82 6.82; N -9.03 1.82 6.78; Al -4.45 -2.90 -10.14; Ru 6.04 5.51 -8.15; Al 4.56 -2.95 -10.21; Al 7.55 3.38 -8.14; Ti 8.21 2.63 8.09; N 5.58 4.95 9.19; Ru -5.92 -0.85 -10.30; N 7.53 -0.61 9.24; N -7.40 2.24 9.24; Ti 7.19 5.44 8.03; Ru 6.11 -0.91 -10.38; Al -7.42 -5.06 -8.12; Ru -8.87 1.30 -8.19; Ti 9.23 -0.14 8.03; Ru 9.00 1.24 -8.22; Ru 6.02 3.41 -10.18; Al 4.56 5.46 -10.10; Ru -5.92 3.47 -10.38; N -8.33 -2.73 9.13; Al -7.36 1.30 -10.30; Al 7.51 1.32 -10.24; Ru -5.93 -4.96 -10.34; N -7.31 -5.49 9.15; Al -7.46 -2.89 -10.22; N -9.37 0.11 9.15; Ru -8.92 -0.80 -10.29; Al 7.58 5.47 -10.15; Ru 9.07 -0.90 -10.44"}, "notes_on_the_results": {"doubts": ["A form at the interface that relaxed about 1.4 eV lower isn't counted, since in it the materials mixed."]}, "run_times": ["relaxations with the learned potential PET-MAD, which propose the guest's sites, 4 runs (128 to 303 atoms): 161 to 953 s each on 16 vCPUs (AMD EPYC).", "r²SCAN relaxation, 9 runs (128 to 129 atoms): 159 to 689 s each on 8 vCPUs (AMD EPYC).", "r²SCAN single point, with a search for lower electronic states, in the DFT code, 9 runs (128 to 304 atoms): 35 to 224 s each on one H100.", "r²SCAN single point, with a search for lower electronic states, in the DFT code, 4 runs (129 to 304 atoms): 74 to 271 s each on one H200.", "PBEsol stresses of the perfect crystal, for its lattice, in the DFT code (2 atoms): 5 s on 16 vCPUs (AMD EPYC).", "PBEsol single point, with a search for lower electronic states, in the DFT code, 5 runs (128 to 304 atoms): 20 to 71 s each on one H200.", "RPBE stresses of the perfect crystal, for its lattice, in the DFT code (2 atoms): 5 s on 16 vCPUs (AMD EPYC).", "RPBE single point, with a search for lower electronic states, in the DFT code, 5 runs (128 to 304 atoms): 22 to 76 s each on one H100.", "r²SCAN relaxation, 13 runs (303 to 304 atoms): 504 to 2,064 s each on 16 vCPUs (AMD EPYC, Intel Xeon).", "r²SCAN single point, with a search for lower electronic states, in the DFT code (303 atoms): 1,285 s on 32 vCPUs (AMD EPYC).", "r²SCAN relaxation, 5 runs (303 to 304 atoms): 27 to 40 s each on one H100.", "r²SCAN relaxation, 6 runs (303 to 304 atoms): 21 to 31 s each on one H200.", "PBEsol single point, with a search for lower electronic states, in the DFT code, 3 runs (304 atoms): 39 to 73 s each on one H100.", "RPBE single point, with a search for lower electronic states, in the DFT code, 3 runs (303 to 304 atoms): 46 to 72 s each on one H200.", "r²SCAN relaxation (304 atoms): 604 s on 32 vCPUs (AMD EPYC)."]}